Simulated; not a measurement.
{"material": "amorphous Ge₅₀Sb₂₀Te₃₀", "nominal_atomic_percent": {"Ge": 50.0, "Sb": 20.0, "Te": 30.0}, "how_its_cells_were_made": "A learned potential (a NEP) cooled 6 melts of about 100 atoms (starting temperature 1200 K) at 0.7 K/ps, under 0.3 GPa, and another, PET-MAD, annealed them. VASP, in r²SCAN+rVV10 without spin, then relaxed each glass's atoms and volume at 0 K. The melts were cooled under a load, which was chosen to bring six trial glasses near their measured densities. So fast a quench leaves more disorder than a real glass has, and the composition may really crystallise or unmix.", "cell": "Number 5 of 6. One cell's values scatter about the glass's.", "atoms_in_the_cell": {"Ge": 50, "Sb": 20, "Te": 30}, "structure": {"method": "A learned potential's quench, last relaxed in r²SCAN+rVV10 by our DFT code.", "cubic_cell_side_angstrom": 14.249, "positions_angstrom": {"Ge": [[0.03, 3.61, 13.26], [12.47, 3.66, 9.21], [14.23, 10.13, 11.97], [10.14, 4.78, 0.36], [2.97, 12.75, 10.46], [4.21, 1.62, 4.34], [1.42, 5.18, 3.33], [1.87, 2.53, 0.24], [4.58, 12.13, 4.22], [12.57, 6.51, 11.85], [2.16, 8.98, 12.35], [7.29, 13.51, 2.41], [3.76, 5.82, 14.07], [12.89, 7.57, 4.72], [9.37, 1.6, 13.04], [11.01, 14.11, 8.96], [5.02, 4.05, 10.14], [12.65, 4.64, 0.66], [8.25, 2.89, 0.78], [2.59, 12.48, 2.77], [2.46, 8.98, 4.81], [12.86, 0.04, 5.38], [2.55, 6.51, 11.97], [3.74, 1.51, 13.03], [2.97, 4.28, 1.57], [4.61, 7.94, 0.71], [13.23, 6.87, 7.05], [2.76, 9.55, 0.42], [5.99, 14.18, 4.66], [11.54, 12.9, 6.91], [1.03, 14.16, 5.72], [3.58, 2.88, 6.33], [0.58, 9.15, 1.6], [0.19, 10.49, 7.89], [7.04, 3.4, 11.5], [9.44, 12.9, 5.67], [12.84, 1.89, 12.19], [4.93, 3.0, 2.48], [6.53, 7.47, 11.71], [1.36, 11.7, 6.01], [10.97, 3.04, 7.27], [11.56, 2.1, 5.08], [8.54, 13.75, 12.0], [0.86, 7.56, 3.52], [12.39, 9.99, 4.78], [11.28, 5.73, 4.19], [2.16, 0.51, 3.61], [10.12, 6.39, 12.62], [12.11, 10.56, 7.14], [2.2, 4.89, 5.72]], "Sb": [[0.22, 11.18, 3.47], [5.49, 5.83, 5.02], [0.7, 8.01, 8.77], [0.48, 5.01, 11.01], [9.97, 9.12, 7.94], [13.48, 7.13, 0.06], [4.56, 8.03, 3.35], [5.78, 13.79, 7.32], [8.91, 1.29, 5.15], [9.18, 8.39, 5.27], [6.24, 11.02, 12.55], [13.25, 3.84, 3.21], [9.82, 9.04, 12.84], [11.43, 8.91, 1.03], [0.22, 1.36, 2.04], [12.47, 13.24, 2.9], [4.43, 6.67, 10.05], [9.57, 5.15, 6.3], [10.98, 6.44, 8.42], [3.99, 11.96, 0.51]], "Te": [[7.31, 8.55, 0.07], [10.38, 12.37, 10.72], [14.1, 4.37, 6.87], [8.33, 5.77, 10.66], [9.04, 1.5, 8.49], [9.5, 0.89, 2.35], [8.46, 12.15, 14.08], [9.7, 6.67, 2.21], [2.93, 7.22, 6.85], [12.45, 8.81, 10.55], [13.11, 11.3, 13.93], [11.62, 0.43, 13.92], [6.18, 4.73, 13.66], [5.78, 0.97, 0.96], [3.73, 10.15, 10.63], [0.25, 12.02, 10.1], [10.23, 11.21, 3.68], [2.19, 1.13, 7.71], [6.12, 13.57, 11.01], [7.15, 4.2, 3.31], [5.77, 3.46, 7.63], [10.75, 3.26, 11.44], [7.57, 9.58, 10.37], [7.71, 11.73, 7.23], [3.97, 11.46, 6.75], [6.19, 10.34, 3.19], [2.19, 13.43, 13.03], [6.85, 7.67, 6.68], [2.86, 2.65, 10.68], [13.34, 1.12, 9.61]]}}, "density": {"method": "The volume that VASP's r²SCAN+rVV10 gave after the learned potential's quench.", "known_error": "It was about 4% under the measured density in 32 chalcogenide glasses and films.", "g_per_cm3": 5.68}, "thermal_conductivity": {"method": "Calculated by the harmonic theory of Allen and Feldman, in r²SCAN+rVV10 without spin, by our plane-wave PAW DFT code. That relaxed the cell's atoms again at its volume, to 0.003 eV/Å, and found its force constants by perturbation theory, at 300 eV and Γ. They were interpolated to 4×4×4 wavevectors. The long-ranged forces of the Born charges are left out in this cell, where the filled and empty levels at that k-point, which may be a defect's, lie within 0.5 eV, and the levels there are smeared by 0.05 eV. A mode's diffusivity sums its couplings to the others by the heat flux, and we gave that sum's delta function a Gaussian's standard deviation of 0.38 meV, which is four spacings of the lower half of the modes. The modes have Bose–Einstein statistics, and the structure is frozen at every temperature. Anharmonicity, the long free paths of sound waves, any electrons' heat and a film's interfaces are left out.", "known_error": "It usually reads low, and it failed its check on changes. For about 35 chalcogenide glasses and films at room temperature, it gave a median of about 0.75 of the measured value, and 0.6 to 1.15 for eight in ten. Most bulk selenides read about 0.7, as did Ge₂Sb₂Te₅, the best-measured film, while one laboratory's films and two Te-rich glasses mostly read high. It followed the changes among bulk Ge–Ga–Se glasses, but among like tellurides it did worse than assuming none. Other temperatures are unchecked, and many such glasses soften or crystallise below 600 K.", "at_300_k_w_per_m_k": 0.177, "along_x_y_and_z_at_300_k_w_per_m_k": [0.176, 0.182, 0.171], "by_temperature_w_per_m_k": {"100 K": 0.162, "150 K": 0.171, "200 K": 0.174, "250 K": 0.176, "300 K": 0.177, "400 K": 0.178, "500 K": 0.178, "600 K": 0.178}}, "run_times": ["r²SCAN+rVV10 relaxation, perturbation theory and Allen–Feldman sums in our DFT code (100 atoms): 813 s on 16 vCPUs (AMD EPYC)."]}